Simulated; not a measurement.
{"formula": "MgNiTi(PO4)3", "space_group": "R3c", "property": "plasma frequency and Fermi velocity", "method": {"name": "r²SCAN+U (U = 2.4 eV on Ni and 1.4 eV on Ti)", "program": "The DFT code and BoltzTraP2 26.3.1", "known_error": "In our tests on 28 metals, its plasma frequencies missed the measured ones by 13% in the median and were mostly too high, most of all in the magnets Fe and FeSn, at 1.7 and 2.6 times the measured."}, "notes": ["BoltzTraP2 interpolated the bands from 3009 irreducible k-points. The sums over the Fermi surface are at 300 K, without spin–orbit coupling. The plasma frequency is Drude's, unscreened. All electrons are taken to have one mean free path λ, which isn't calculated. Correlations that make electrons heavier are left out.", "These figures depend on the U, and this method can leave a real Mott insulator metallic.", "These are the figures of the magnetic order that is given, and can change much with that order.", "The remaining notes are on the crystal's structure and ground state.", "r²SCAN+U can choose the wrong magnetic order, or give one to a crystal that really has none."], "caution": "Some of these results are doubtful; see the notes after them.", "values": {"plasma_frequency_eV": 1.03, "rms_fermi_velocity_1e5_m_per_s": 2.37, "resistivity_times_mean_free_path_1e-16_ohm_m2": 117, "lowest_plasma_frequency_eV": 1.0, "highest_plasma_frequency_eV": 1.09, "resistivity_times_mean_free_path_along_best_axis_1e-16_ohm_m2": 108, "resistivity_times_mean_free_path_along_worst_axis_1e-16_ohm_m2": 122, "spin_polarisation_of_current_percent": 100}, "structure": {"cell": {"a": 8.511, "c": 20.369}, "sites": [["Mg", "6a", 0, 0, -0.0004], ["Ni", "6a", 0, 0, 0.1382], ["Ti", "6a", 0, 0, 0.3536], ["P", "18b", 0.0012, 0.2946, 0.2457], ["O", "18b", 0.002, 0.1999, 0.1833], ["O", "18b", 0.006, 0.1921, 0.3073], ["O", "18b", 0.0216, 0.1844, 0.922], ["O", "18b", 0.1679, 0.4852, 0.2388]], "relaxed_in": "r²SCAN+U (U = 2.4 eV on Ni and 1.4 eV on Ti)", "starting_structure": "a calculated one from the Materials Project"}, "ground_state": {"method": "r²SCAN+U", "program": "dft", "energy_above_hull_meV_per_atom": 67, "magnetic_order": "ferromagnetic"}, "notes_on_the_results": {"notes": ["The plasma frequency is 1.00 eV in the ab plane and 1.09 along c, with a root mean square of 1.03.", "The resistivity times λ is 122 × 10⁻¹⁶ Ω m² in the ab plane and 108 along c, with a harmonic mean of 117.", "The mean plasma frequency is 1.03 eV for the majority spin and 0.00 eV for the minority spin, which add in squares. In these sums the two spins have 0.09 and 0.00 states per eV and atom. With one relaxation time, the current's spin polarisation is 100%, in favour of the majority spin.", "In this method it has few carriers, whose number rests on a slight overlap of the bands, so these figures are only rough.", "The remaining notes are on the crystal's structure and ground state.", "The gap depends on the magnetic order: on the k-points of the final runs in r²SCAN+U, an order with opposed spins at +18.0 meV per Ni has a gap of about 0.3 eV, where the given order has none.", "The crystal comes out as a metal with its U, which suits insulators: a U favours moments, and an order of charges or orbitals that would open a gap can be missed."]}, "run_times": {"this_property": ["r²SCAN+U single point with band energies, 22 runs (36 atoms, 8×8×8 k-mesh, spin-polarised): from 2.0 min (bands at 32 k-points) to 5.5 min (bands at 209 k-points) on 16 vCPUs, summing to 82 min.", "BoltzTraP2, band interpolation and Boltzmann transport, 6 runs (36 atoms, 8 bands): from 3 s (32 irreducible k-points) to 64 s (3,009 irreducible k-points) on 4 vCPUs (AMD EPYC), summing to 87 s.", "Together these used 22 vCPU-hours."]}}